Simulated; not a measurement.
{"formula": "CsCoTiSe3", "space_group": "P2_1/m", "property": "orbital make-up of the electronic states", "method": {"name": "r²SCAN+rVV10, with Löwdin's projections of the states", "program": "our DFT code", "known_error": "In our tests on 61 crystals, our DFT code and VASP agreed within 0.05 eV on a centre and 1 point on a share nine times in ten, but another choice of orbitals often changes a share by 10 to 60% of itself, and typically moves a centre by 0.1 eV, or by 0.3 for an early metal's d and 0.7 for a metal's p."}, "notes": ["Our DFT code projects the states on free atoms' orbitals, made orthogonal by Löwdin's method, and our own script averages over energy, so counts and shares are approximate.", "A shell's centre is the mean energy of the middle 80% of its filled states, over all its element's atoms, and its marks are the means around their 10% and 90% points. Its count includes its share of the bonds, so a formally empty shell has one too.", "Energies are from the valence-band top, and states are counted down to −12 eV, or −17 for Cs 5p, Ti 3d and Se 4p. A shell may have gaps between its marks, so its centre is a mean and needn't be a level. Weight in a distant band can pull a mark far out, and the centre too.", "The shares of the highest filled and the lowest empty state are means over any states that are degenerate with them. Those within 0.3 eV can differ, since a flatter band nearby can outweigh that state.", "The rest of the states lies in shells that aren't named, such as most elements' outer s, or in no orbital, as between the atoms. Most metals' empty p shells aren't projected on, so their neighbours' counts and shares take in part of that weight.", "The empty d shell of Cs isn't projected on, so the other atoms' shares take in part of that weight.", "These states are calculated without spin–orbit coupling, which would split Cs 5p and Se 4p.", "The remaining notes are on the crystal's structure and ground state.", "A non-collinear magnetic order, of which none was calculated, may be lower.", "r²SCAN's large moments can open a gap in a chalcogenide or pnictide of Fe, Co or Ni that is really a metal, as FeSe is, though a real gap may also be over twice as wide.", "r²SCAN+rVV10 can choose the wrong magnetic order, or give one to a crystal that really has none.", "r²SCAN puts the magnetic metals Cr, Fe and Co too low in energy beside many of their compounds, so this crystal's energy above the hull may be too high."], "caution": "The crystal's structure or ground state is in some doubt; see the notes after the results.", "values": {"filled_shells": {"Cs 5p": {"electrons_per_atom": 6.0, "centre_eV": -9.32, "lower_mark_eV": -9.9, "upper_mark_eV": -8.8}, "Co 3d": {"electrons_per_atom": 7.7, "centre_eV": -2.39, "lower_mark_eV": -4.5, "upper_mark_eV": -0.7}, "Ti 3d": {"electrons_per_atom": 2.7, "centre_eV": -2.69, "lower_mark_eV": null, "upper_mark_eV": -0.6}, "Se 4p": {"electrons_per_atom": 4.8, "centre_eV": -3.28, "lower_mark_eV": -5.1, "upper_mark_eV": -1.2}}, "shares_within_0.3_eV_of_the_valence_band_top_percent": {"Co 3d": 39, "Se 4p": 34, "Ti 3d": 23, "the rest": 5}, "shares_within_0.3_eV_of_the_conduction_band_bottom_percent": {"Ti 3d": 71, "Co 3d": 13, "Se 4p": 10, "the rest": 7}, "shares_of_the_highest_filled_state_percent": {"Se 4p": 38, "Ti 3d": 33, "Co 3d": 24, "the rest": 4}, "shares_of_the_lowest_empty_state_percent": {"Ti 3d": 76, "Co 3d": 7, "Se 4p": 7, "the rest": 9}}, "structure": {"cell": {"a": 9.114, "b": 3.745, "c": 9.983, "beta": 117.19}, "sites": [["Cs", "2e", 0.013, 0.25, 0.2623], ["Co", "2e", 0.5307, 0.25, 0.6093], ["Ti", "2e", 0.4681, 0.25, 0.1614], ["Se", "2e", 0.3479, 0.25, 0.8663], ["Se", "2e", 0.6593, 0.25, 0.4406], ["Se", "2e", 0.7386, 0.25, 0.8628]], "relaxed_in": "r²SCAN+rVV10", "starting_structure": "a calculated one from the Alexandria database"}, "ground_state": {"method": "r²SCAN+rVV10", "program": "our DFT code", "energy_above_hull_meV_per_atom": 9, "magnetic_order": "antiferromagnetic"}, "notes_on_the_results": {"notes": ["Part of Ti 3d lies far down, among the s bands, which pull its lower mark down to −6.7 eV, so that isn't given as a value.", "The highest energy at which Cs 5p holds most of the states is −8.58 eV, and the next band begins 2.75 eV above that.", "The remaining notes are on the crystal's structure and ground state.", "Against the structure on which the magnetic orders were first compared, the lowest one's relaxation strains the crystal by up to 1.1% and shifts atoms by up to 0.12 Å."]}, "run_times": {"this_property": ["Our DFT code, r²SCAN+rVV10 single point with density of states (12 atoms, 128 k-points, 735-point k-mesh for the density of states, spin-polarised): 5.3 min on 16 vCPUs (Intel Xeon)."]}}